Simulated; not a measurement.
{"formula": "Zn2Al3CrO8", "space_group": "R-3m", "property": "band gap", "method": {"name": "HSE06, without phonons or spin–orbit coupling", "program": "dft", "known_error": "In our tests on 44 magnetic insulators of 3d metals, HSE06 missed the measured gap, mostly an edge of absorption, by 0.7 eV on average, and was usually too wide."}, "notes": ["Whether the gap is direct is judged in the zone of the magnetic cell, which is twice as large as the crystal's primitive cell and folds its bands.", "Excitations within a partly filled d shell can absorb light far below this gap.", "The remaining notes are on the crystal's structure and ground state.", "r²SCAN+U can choose the wrong magnetic order, or give one to a crystal that really has none."], "values": {"band_gap_eV": 5.3, "gap_type": "indirect", "least_direct_gap_eV": 5.4, "sizes_of_the_largest_moments_within_atomic_spheres_μB": {"Cr": 2.47}}, "structure": {"cell": {"a": 5.728, "c": 14.258}, "sites": [["Zn", "6c", 0, 0, 0.3739], ["Al", "9d", 0.5, 0, 0.5], ["Cr", "3a", 0, 0, 0], ["O", "6c", 0, 0, 0.2362], ["O", "18h", 0.1505, 0.8495, 0.0917]], "relaxed_in": "r²SCAN+U (U = 1 eV on Cr)", "starting_structure": "a calculated one, made by putting other elements into a structure from the Materials Project or the Crystallography Open Database and relaxing it with the learned potential PET-OMat"}, "ground_state": {"method": "r²SCAN+U", "program": "dft", "energy_above_hull_meV_per_atom": 2, "band_gap_eV": 3.85, "magnetic_order": "antiferromagnetic"}, "run_times": {"this_property": ["HSE06 single point with band energies (28 atoms, 24 k-points, bands at 4 k-points, spin-polarised): 47 s on 16 vCPUs (AMD EPYC)."]}}